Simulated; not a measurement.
{"formula": "NiTa2O6", "space_group": "P321", "property": "Bader charges", "method": {"name": "r²SCAN+U (U = 2.4 eV on Ni), with Bader's analysis of the density", "program": "our DFT code", "known_error": "In our tests on over 100 crystals, our DFT code's and VASP's mean charges of an element differed by 0.01 e in the median, and by about 0.3 e at most, in perchlorates, where our DFT code's match a calculation with all the electrons."}, "notes": ["A Bader charge is not an oxidation state: in a salt it's usually smaller, and in an alloy it also counts how the atoms share the space.", "Our own script averages the atoms' charges, and gives any maximum of the density on a bond between two like atoms of a non-metal or metalloid to those atoms.", "The values leave out spin–orbit coupling.", "The remaining notes are on the crystal's structure and ground state.", "In our tests on oxides of divalent Mn or Ni, the gap in r²SCAN with a U was mostly too narrow, by up to 1.8 eV.", "With spin–orbit coupling a gap in r²SCAN+U is usually too narrow, so it needn't be nearer the real one than the gap without.", "r²SCAN+U can choose the wrong magnetic order, or give one to a crystal that really has none."], "caution": "The crystal's structure or ground state is in some doubt; see the notes after the results.", "structure": {"cell": {"a": 8.646, "c": 4.571}, "sites": [["Ni", "1a", 0, 0, 0], ["Ni", "2d", "1/3", "2/3", 0.4952], ["Ta", "3e", 0.6376, 0, 0], ["Ta", "3f", 0.3034, 0, 0.5], ["O", "6g", 0.1021, 0.5427, 0.7385], ["O", "6g", 0.1103, 0.8796, 0.7643], ["O", "6g", 0.2118, 0.7793, 0.2572]], "relaxed_in": "r²SCAN+U (U = 2.4 eV on Ni)", "starting_structure": "a calculated one from the Alexandria database"}, "values": {"mean_charges_e": {"Ni": 1.37, "Ta": 3.05, "O": -1.25}, "mean_basin_volumes_Å3": {"Ni": 8.5, "Ta": 9.1, "O": 12.0}}, "ground_state": {"method": "r²SCAN+U", "program": "our DFT code", "energy_above_hull_meV_per_atom": 0, "magnetic_order": "ferrimagnetic", "kind_of_order_is_decided_in_this_method": false}, "notes_on_the_results": {"notes": ["The remaining notes are on the crystal's structure and ground state.", "The magnetic order is undecided, since the lowest states are too close to rank with confidence.", "The gap depends on the order: in r²SCAN+U and on the same k-points, another state, with opposed spins and no net moment, has a gap that is 0.12 eV wider."]}, "run_times": {"this_property": ["Our DFT code, r²SCAN+U single point with Bader charges (27 atoms, 200 k-points, spin-polarised): 68 s on 16 vCPUs (AMD EPYC)."]}}